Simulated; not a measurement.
{"formula": "Y2Zn5Sn", "space_group": "Cmcm", "property": "Mössbauer parameters", "of": {"nucleus": "119Sn"}, "method": {"name": "r²SCAN", "program": "dft", "known_error": "In our tests its isomer shifts missed 27 measured ones by 0.12 mm/s on average, and its splittings were typically a quarter off, and too large for tin(II)."}, "notes": ["The parameters are for atoms at rest. Velocities are for the γ ray of 23.87 keV. The splitting has the sign of eQVzz, for the excited level's tabulated quadrupole moment Q of −132 mb (Stone, IAEA, INDC(NDS)-0833, 2021).", "The isomer shift is against CaSnO₃ or SnO₂, from the density at the nucleus by a straight line that is fitted to the measured shifts of 27 sites. How well it ranks similar crystals hasn't been tested.", "Spin–orbit coupling is left out, which can move the gradients at and beside Sn. In our tests it moved some heavy elements' by next to nothing, and Bi's in Bi₂Se₃ by over half."], "structure": {"cell": {"a": 4.305, "b": 16.138, "c": 8.939}, "sites": [["Y", "4a", 0, 0, 0], ["Y", "4c", 0, 0.2023, 0.25], ["Zn", "4c", 0, 0.3902, 0.25], ["Zn", "8f", 0, 0.1868, 0.6089], ["Zn", "8f", 0, 0.3435, 0.5183], ["Sn", "4c", 0, 0.5521, 0.25]], "relaxed_in": "r²SCAN", "starting_structure": "a calculated one from the Alexandria database"}, "values": {"sites": {"Sn": {"isomer_shift_mm_per_s": 1.7, "quadrupole_splitting_mm_per_s": 0.39, "Vzz_1e21_V_per_m2": -4.73, "asymmetry": 0.21, "Vzz_axis": "along a"}}}, "ground_state": {"method": "r²SCAN", "program": "dft", "energy_above_hull_meV_per_atom": 0, "magnetic_order": "none"}, "notes_on_the_results": {"notes": ["By Löwdin's projections, Sn's valence shell holds 1.45 s and 3.70 p electrons, of which the p orbital along the axis of Vzz holds 1.21 electrons, and the two across it 1.24 each on average. These counts move charge from anions to cations, so they compare only between sites with like neighbours, and to about 0.03 electron. In our tests an imbalance of under 0.2 electron followed the gradient poorly. In a few test crystals an s electron was worth about +3.6 mm/s of shift, and a p electron −0.4."]}, "run_times": {"this_property": ["r²SCAN single point with electric field gradients, 2 runs (16 atoms): 18 s (270 k-points) and 23 s (600 k-points) on 16 vCPUs (AMD EPYC).", "r²SCAN single point (16 atoms, 270 k-points): 23 s on 16 vCPUs (AMD EPYC).", "Together these used 17 vCPU-minutes."]}}